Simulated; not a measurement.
{"formula": "NbRu2Cu", "space_group": "P4/mmm", "property": "plasma frequency and Fermi velocity", "method": {"name": "r²SCAN", "program": "The DFT code and BoltzTraP2 26.3.1", "known_error": "In our tests on 28 metals, its plasma frequencies missed the measured ones by 13% in the median and were mostly too high, most of all in the magnets Fe and FeSn, at 1.7 and 2.6 times the measured."}, "notes": ["BoltzTraP2 interpolated the bands from 320 irreducible k-points. The sums over the Fermi surface are at 300 K, without spin–orbit coupling. The plasma frequency is Drude's, unscreened. All electrons are taken to have one mean free path λ, which isn't calculated. Correlations that make electrons heavier are left out.", "These are the figures of the magnetic order that is given, and can change much with that order."], "caution": "The crystal's structure or ground state is in some doubt; see the notes after the results.", "structure": {"cell": {"a": 3.94, "c": 3.614}, "sites": [["Nb", "1a", 0, 0, 0], ["Ru", "2e", 0, 0.5, 0.5], ["Cu", "1c", 0.5, 0.5, 0]], "relaxed_in": "r²SCAN", "starting_structure": "a calculated one from the Alexandria database"}, "values": {"plasma_frequency_eV": 5.42, "rms_fermi_velocity_1e5_m_per_s": 4.21, "resistivity_times_mean_free_path_1e-16_ohm_m2": 8.38, "lowest_plasma_frequency_eV": 4.72, "highest_plasma_frequency_eV": 5.73, "resistivity_times_mean_free_path_along_best_axis_1e-16_ohm_m2": 7.29, "resistivity_times_mean_free_path_along_worst_axis_1e-16_ohm_m2": 11.9, "spin_polarisation_of_current_percent": -19}, "ground_state": {"method": "r²SCAN", "program": "dft", "energy_above_hull_meV_per_atom": 87, "magnetic_order": "ferromagnetic"}, "notes_on_the_results": {"notes": ["The plasma frequency is 5.73 eV in the ab plane and 4.72 along c, with a root mean square of 5.42.", "The resistivity times λ is 7.29 × 10⁻¹⁶ Ω m² in the ab plane and 11.9 along c, with a harmonic mean of 8.38.", "The mean plasma frequency is 3.44 eV for the majority spin and 4.18 eV for the minority spin, which add in squares. In these sums the two spins have 0.52 and 0.37 states per eV and atom, with root-mean-square velocities of 3.49 and 5.06 × 10⁵ m/s. With one relaxation time, the current's spin polarisation is 19%, in favour of the minority spin.", "The remaining notes are on the crystal's structure and ground state.", "DFT often gives a metal weak moments that the real one lacks, so this one's may not be real.", "The ground state leaves out spin–orbit coupling, which is strong on Ru, and can change or remove the moments, and with them the order and any gap."]}, "run_times": {"this_property": ["r²SCAN single point with band energies, 3 runs (4 atoms, 3,718 k-points, spin-polarised): from 11 s to 15 s (both of those: bands at 320 k-points) on 16 vCPUs, summing to 40 s.", "BoltzTraP2, band interpolation and Boltzmann transport, 2 runs (4 atoms, 13 bands): 14 s (320 irreducible k-points) and 20 s (135 irreducible k-points) on 4 vCPUs.", "Together these used 13 vCPU-minutes."]}}